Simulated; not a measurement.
{"formula": "BaEuZn2O2Se2", "space_group": "P3m1", "property": "electric field gradients and quadrupole couplings", "method": {"name": "r²SCAN", "program": "dft", "known_error": "In our tests on 74 crystals, none a known magnet or with a U, 83 quadrupole couplings lay typically 10% from the measured ones, but small ones can be far off, and in four salts with nearly degenerate d orbitals Fe's Mössbauer splittings were mostly 1.6 to 3 times too large."}, "notes": ["The gradients are for atoms at rest. Vzz is the tensor's principal value of largest size. A coupling is the size of eQVzz/h, for the isotope's tabulated quadrupole moment Q (Stone, IAEA, INDC(NDS)-0833, 2021). A site's number counts its element's sites in the structure's order.", "Spin–orbit coupling is left out, which can move the gradients at and beside Eu. In our tests it moved some heavy elements' by next to nothing, and Bi's in Bi₂Se₃ by over half.", "We haven't compared a gradient at Eu with measurement, so the known error doesn't cover it.", "The gradients are those of the magnetic state, whose order, uneven filling of the orbitals or slight distortion can give a site a gradient or an asymmetry that the structure's symmetry forbids. Where it makes a site's atoms differ, the largest is given. An NQR line leaves out the hyperfine field of that order, which would split it.", "The remaining notes are on the crystal's structure and ground state.", "r²SCAN can make the volume of a compound of divalent Eu 5% too small.", "r²SCAN can choose the wrong magnetic order in a metal."], "caution": "The crystal's structure or ground state is in some doubt; see the notes after the results.", "values": {"sites": {"Ba": {"Vzz_1e21_V_per_m2": 9.82, "asymmetry": 0.0, "isotope": "137Ba", "quadrupole_coupling_size_MHz": 56.0, "highest_NQR_line_MHz": 28.0}, "Eu": {"Vzz_1e21_V_per_m2": 19.4, "asymmetry": 0.0, "isotope": "151Eu", "quadrupole_coupling_size_MHz": 424, "highest_NQR_line_MHz": 127}, "Zn1": {"Vzz_1e21_V_per_m2": -6.65, "asymmetry": 0.0, "Vzz_axis": "along c (towards a neighbouring O)", "isotope": "67Zn", "quadrupole_coupling_size_MHz": 19.6, "highest_NQR_line_MHz": 5.89}, "Zn2": {"Vzz_1e21_V_per_m2": -6.67, "asymmetry": 0.0, "Vzz_axis": "along c (towards a neighbouring O)", "isotope": "67Zn", "quadrupole_coupling_size_MHz": 19.7, "highest_NQR_line_MHz": 5.9}, "O1": {"Vzz_1e21_V_per_m2": 4.92, "asymmetry": 0.0, "isotope": "17O", "quadrupole_coupling_size_MHz": 3.05, "highest_NQR_line_MHz": 0.914}, "O2": {"Vzz_1e21_V_per_m2": 5.75, "asymmetry": 0.0, "isotope": "17O", "quadrupole_coupling_size_MHz": 3.56, "highest_NQR_line_MHz": 1.07}, "Se1": {"Vzz_1e21_V_per_m2": -11.6, "asymmetry": 0.0}, "Se2": {"Vzz_1e21_V_per_m2": -10.8, "asymmetry": 0.0}}}, "structure": {"cell": {"a": 4.08, "c": 11.952}, "sites": [["Ba", "1a", 0, 0, 0], ["Eu", "1b", "1/3", "2/3", 0.5009], ["Zn", "1c", "2/3", "1/3", 0.2915], ["Zn", "1c", "2/3", "1/3", 0.7696], ["O", "1c", "2/3", "1/3", 0.4504], ["O", "1c", "2/3", "1/3", 0.9282], ["Se", "1a", 0, 0, 0.6948], ["Se", "1b", "1/3", "2/3", 0.2184]], "relaxed_in": "r²SCAN", "starting_structure": "a calculated one from the Open Quantum Materials Database"}, "ground_state": {"method": "r²SCAN", "program": "dft", "energy_above_hull_meV_per_atom": 39, "magnetic_order": "ferromagnetic", "kind_of_order_is_decided_in_this_method": false}, "notes_on_the_results": {"notes": ["At Ba, Eu, O1, O2, Se1 and Se2, a coarser mesh of k-points may change the gradient by up to a quarter, or by 0.04 × 10²¹ V/m² where it is small.", "The remaining notes are on the crystal's structure and ground state.", "The magnetic order is undecided, since the lowest states are too close to rank with confidence.", "r²SCAN puts europium's filled 4f states too high, which often closes a gap, and then makes its magnetic order unreliable. In that functional the crystal's electrons nearly fill whole bands, so the real one may well be a semiconductor."]}, "run_times": {"this_property": ["r²SCAN single point with electric field gradients, 2 runs (8 atoms, spin-polarised): 5.7 min (1,458 k-points) and 7.7 min (2,800 k-points) on 16 vCPUs (Intel Xeon)."]}}